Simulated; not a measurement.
{"formula": "Ti5CuZn2", "space_group": "I4/mmm", "property": "magnetic ground state among collinear orders", "method": {"name": "r²SCAN", "program": "dft", "known_error": "On metals with no moment on V to Ni or in an f shell in our tests, it told rightly whether a magnet has a net moment or is an antiferromagnet in 4 of 7, gave moments to 7 of 18 that have no magnetic order, and made weak magnets' moments several times too large. Its competing phases and elements may have used any of our builds. Put on one zero, their energies agreed within 0.13 meV per atom in nine of ten, but about one magnetic run in fifty ended in another state."}, "notes": ["The moments are spins alone, and a site's is that within a sphere whose radius is about 0.4 of its atom's shortest bond.", "A label such as Ti1 counts that element's sites, in the structure's order.", "r²SCAN can give a metal moments that are too large, or that the real one lacks, and can choose the wrong order."], "caution": "Some of these results are doubtful; see the notes after them.", "values": {"magnetic_order": "antiferromagnetic", "kind_of_order_is_decided_in_this_method": true, "net_moment_μB_per_formula_unit": 0.0, "site_moments_μB": {"Ti1": [0.42, -0.42], "Ti2": [0.72, -0.72], "Cu": [0.08, -0.08]}, "list_of_orders": [{"order": "the ground state's order (spins opposed in none of the Ti2–Ti2 pairs at 2.77 Å, all at 4.00 Å and none at 4.12 Å)", "energy_meV_per_magnetic_atom": -6.9}, {"order": "spins opposed in none of the Ti2–Ti2 pairs at 2.77 Å, all at 4.00 Å and all at 4.12 Å (0.6 μB on only 4/5 of the Ti)", "energy_meV_per_magnetic_atom": -1.2}, {"order": "parallel spins (0.6 μB on only 4/5 of the Ti)", "energy_meV_per_magnetic_atom": 0}, {"order": "spins opposed in none of the Ti2–Ti2 pairs at 2.77 Å, none at 4.00 Å and all at 4.12 Å (0.6 μB on only 4/5 of the Ti)", "energy_meV_per_magnetic_atom": 2.8}]}, "structure": {"cell": {"a": 3.928, "c": 16.167}, "sites": [["Ti", "2a", 0, 0, 0], ["Ti", "8g", 0, 0.5, 0.1275], ["Cu", "2b", 0, 0, 0.5], ["Zn", "4e", 0, 0, 0.2512]], "relaxed_in": "r²SCAN", "starting_structure": "a calculated one from the Alexandria database"}, "ground_state": {"method": "r²SCAN", "program": "dft", "energy_above_hull_meV_per_atom": 72}, "notes_on_the_results": {"notes": ["By their coarse meshes of k-points, the list's energies can be several meV off.", "Spins are parallel out to 3.93 Å, and opposed in all of the Ti2–Ti2 pairs at 3.96 Å and in none at 4.12 Å. The spins form (001) layers 2.1 to 4.0 Å apart, three up and three down.", "This is the lowest state found from 14 collinear starts. The list's distances and energies, per Ti, are from rougher runs with fewer k-points, on the structure relaxed from parallel spins. With the two compared states relaxed and with the full k-points, this state lies 7.3 meV per Ti below parallel spins. The list leaves out further states, from +16.6 up."]}}